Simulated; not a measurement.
{"formula": "SmRuSi", "space_group": "P4/nmm", "property": "orbital make-up of the electronic states", "method": {"name": "r²SCAN, with Löwdin's projections of the states", "program": "our DFT code", "known_error": "In our tests on 61 crystals, our DFT code and VASP agreed within 0.05 eV on a centre and 1 point on a share nine times in ten, but another choice of orbitals often changes a share by 10 to 60% of itself, and typically moves a centre by 0.1 eV, or by 0.3 for an early metal's d and 0.7 for a metal's p."}, "notes": ["Our DFT code projects the states on free atoms' orbitals, made orthogonal by Löwdin's method, and our own script averages over energy, so counts and shares are approximate.", "A shell's centre is the mean energy of the middle 80% of its filled states, over all its element's atoms, and its marks are the means around their 10% and 90% points. Its count includes its share of the bonds, so a formally empty shell has one too.", "Energies are from the Fermi level, and states are counted down to −12 eV, or −17 for Sm 5d and Si 3p. A shell may have gaps between its marks, so its centre is a mean and needn't be a level. Weight in a distant band can pull a mark far out, and the centre too.", "Densities of states are of both spins, and are converged to about 5%, except beside narrow peaks and in dips. Those at the Fermi level are averaged over about 0.1 eV, so beside a steep edge they take in its tail.", "The rest of the states lies in shells that aren't named, such as most elements' outer s, or in no orbital, as between the atoms. Most metals' empty p shells aren't projected on, so their neighbours' counts and shares take in part of that weight.", "The d shell of Sm is wide enough to take in part of the neighbours' states, so its weight in the filled states and at the Fermi level can be too high.", "The remaining notes are on the crystal's structure and ground state.", "Sm is calculated as trivalent, with its 4f electrons held in the core, so their moment and levels are left out. Its PAW file is pslibrary's, regenerated with an added f projector that was set by agreement with VASP."], "caution": "The crystal's structure or ground state is in some doubt; see the notes after the results.", "values": {"filled_shells": {"Sm 5d": {"electrons_per_atom": 2.1, "centre_eV": -2.08, "lower_mark_eV": -6.2, "upper_mark_eV": -0.2}, "Ru 4d": {"electrons_per_atom": 7.5, "centre_eV": -2.51, "lower_mark_eV": -4.9, "upper_mark_eV": -0.8}, "Si 3p": {"electrons_per_atom": 2.8, "centre_eV": -3.12, "lower_mark_eV": -4.8, "upper_mark_eV": -0.8}}, "states_at_the_fermi_level_per_eV_per_atom": 0.72, "mean_states_per_eV_per_atom_in_ranges_from_the_fermi_level": {"−1.5 to 0 eV": 0.87, "−0.3 to 0 eV": 0.84, "0 to 0.3 eV": 0.56, "0 to 1.5 eV": 0.57}, "shares_at_the_fermi_level_percent": {"Sm 5d": 46, "Ru 4d": 27, "Si 3p": 15, "the rest": 11}, "states_at_the_fermi_level_per_eV_per_atom_of_its_element": {"Sm 5d": 1.0, "Ru 4d": 0.59, "Si 3p": 0.34}}, "structure": {"origin_choice": 2, "cell": {"a": 4.217, "c": 6.736}, "sites": [["Sm", "2c", 0.25, 0.25, 0.3189], ["Ru", "2a", 0.75, 0.25, 0], ["Si", "2c", 0.25, 0.25, 0.8216]], "relaxed_in": "r²SCAN", "starting_structure": "a measured one from the Crystallography Open Database"}, "ground_state": {"method": "r²SCAN", "program": "our DFT code", "energy_above_hull_meV_per_atom": 0, "magnetic_order_without_4f_moments": "none"}, "notes_on_the_results": {"notes": ["Within 1.5 eV of the Fermi level the density of states, per eV and atom and averaged over about 0.1 eV, is highest (1.45) at −1.20 eV. It stays above half of that from −1.88 to −0.93 eV, which reaches beyond those 1.5 eV. Within 1.5 eV of the Fermi level it is lowest (0.40) at +0.70 eV.", "The remaining notes are on the crystal's structure and ground state.", "Learned potentials relaxed some other structures of this formula and put them higher, and DFT didn't calculate them, so one may still be lower."]}, "run_times": {"this_property": ["Our DFT code, r²SCAN single point with density of states (6 atoms, 486 k-points, 2,560-point k-mesh for the density of states): 63 s on 4 vCPUs (Intel Xeon)."]}}